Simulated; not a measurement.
{"formula": "Tl5AsBr8", "space_group": "F-43m", "property": "relaxed structure and formation energy", "method": {"name": "r²SCAN+rVV10", "program": "our DFT code"}, "notes": ["A learned potential took the relaxation's first steps, and DFT finished it. No distortion of lower symmetry was looked for, except any that an order of spins or orbitals brings, so the crystal may be unstable against one.", "The values with spin–orbit coupling rest on a further run, with no atom moved. All the others leave it out. In our tests on six compounds, our DFT code and VASP differed by 0.01 eV per atom on average in the coupling's effect on the formation energy.", "The hull is built from a list of measured and predicted phases of these elements, in the same method. Most of those were relaxed by a learned potential and then loosely by DFT, which in a few left the potential's cell as it was.", "Without spin–orbit coupling, which lowers free atoms of Tl, Pb, Bi and Po, the cohesive energy is too high.", "A label such as Tl1 counts that element's sites, in the structure's order.", "The formation energy is relative to hcp Tl, grey As and solid Br₂.", "Our list of phases has no other structure of this formula, so none was compared.", "Without spin–orbit coupling, the gap in r²SCAN+rVV10 of a halide of Tl or Pb is typically about 10% too narrow."], "values": {"formation_energy_eV_per_atom": -0.694, "energy_above_hull_meV_per_atom": 130, "cohesive_energy_eV_per_atom": 2.6, "band_gap_eV": 2.17, "gap_is_direct": false, "least_direct_gap_eV": 2.3, "density_g_per_cm3": 5.12, "volume_Å3_per_atom": 40.2, "magnetic_order": "none", "formation_energy_with_spin_orbit_eV_per_atom": -0.636, "band_gap_with_spin_orbit_eV": 2.09, "least_direct_gap_with_spin_orbit_eV": 2.21, "dimensions_of_bonding": 3, "is_polar": false, "nearest_neighbours_Å": {"As–Br": 2.52, "Tl–Br": 3.11}, "neighbours": {"Tl1": "4 Br at 3.16 Å [TlBr₄ tetrahedron]", "Tl2": "6 Br (3 at 3.11 and 3 at 3.46 Å)", "As": "4 Br at 2.52 Å [AsBr₄ tetrahedron]", "Br1": "1 As at 2.52 Å and 3 Tl at 3.46 Å", "Br2": "4 Tl (3 at 3.11 and 1 at 3.16 Å)"}, "lowest_mixture_of_other_formulas": [{"formula": "Tl3AsBr6", "space_group": "P4_2/m", "share_of_atoms": 0.714, "formation_energy_eV_per_atom": -0.771, "structure_is_by_analogy": true}, {"formula": "TlBr", "space_group": "Pm-3m", "share_of_atoms": 0.286, "formation_energy_eV_per_atom": -0.954, "structure_is_from": "the Materials Project"}], "energy_above_that_mixture_meV_per_atom": 130}, "structure": {"cell": {"a": 13.106}, "sites": [["Tl", "4a", 0, 0, 0], ["Tl", "16e", 0.6243, 0.6243, 0.6243], ["As", "4c", 0.25, 0.25, 0.25], ["Br", "16e", 0.3608, 0.3608, 0.3608], ["Br", "16e", 0.8609, 0.8609, 0.8609]], "relaxed_in": "r²SCAN+rVV10", "before_relaxation": {"source": "a calculated one from the Alexandria database", "space_group": "F-43m", "cell": {"a": 13.524}, "sites": [["Tl", "4a", 0, 0, 0], ["Tl", "16e", 0.6287, 0.6287, 0.6287], ["As", "4c", 0.25, 0.25, 0.25], ["Br", "16e", 0.3584, 0.3584, 0.3584], ["Br", "16e", 0.8619, 0.8619, 0.8619]]}}, "notes_on_the_results": {"notes": ["Through its 4 Br, Tl1 shares corners with 12 Tl (Tl–Br–Tl 120°). Through its 6 Br, Tl2 shares edges with 6 Tl, and corners with 3 Tl (Tl–Br–Tl 120°) and 3 As. Through its 4 Br, As shares corners with 12 Tl.", "No moments survive from a start with parallel spins.", "The band gap is indirect, from Γ to X. The least direct gap lies at Γ."], "on_the_method": {"known_error": "On compounds with a large volume per atom in our tests, it missed measured formation enthalpies by 0.06 eV per atom and volumes by 1.7% on average. Its competing phases and elements may have used any of our builds. Put on one zero, their energies agreed within 0.13 meV per atom in nine of ten, but about one magnetic run in fifty ended in another state."}}, "run_times": {"relaxation_and_ground_state": ["The learned potential PET-MAD, first guess at the structure, which DFT may not use (14 atoms): 8 s on 4 vCPUs (Intel Xeon).", "Our DFT code, r²SCAN+rVV10 single point, 2 runs (14 atoms, 16 k-points): 9 s and 17 s (spin-polarised) on 4 vCPUs (Intel Xeon).", "Our DFT code, r²SCAN+rVV10 relaxation (14 atoms, 16 k-points, 6 steps): 25 s on 4 vCPUs (Intel Xeon).", "Our DFT code, r²SCAN+rVV10 relaxation (14 atoms, 4×4×4 k-mesh, 2 steps): 8 s on 16 vCPUs (Intel Xeon).", "Our DFT code, r²SCAN+rVV10 single point with band energies (14 atoms, 16 k-points, bands at 22 k-points): 14 s on 16 vCPUs (Intel Xeon).", "Our DFT code, r²SCAN+rVV10 single point with band energies, 2 runs (14 atoms, 16 k-points): 13 s (bands at 6 k-points) and 19 s (bands at 11 k-points) on 4 vCPUs (Intel Xeon).", "Our DFT code, r²SCAN+rVV10+SOC single point with band energies (14 atoms, 16 k-points, bands at 8 k-points): 18 s on 16 vCPUs (Intel Xeon).", "Together these used 17 vCPU-minutes."]}}